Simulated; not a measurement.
{"formula": "Fe2Pd6Au", "space_group": "C2/m", "property": "electric field gradients and quadrupole couplings", "method": {"name": "r²SCAN", "program": "our DFT code", "known_error": "These runs use our DFT code's usual PAW data, as the ground state did."}, "notes": ["The gradients are for atoms at rest. Vzz is the tensor's principal value of largest size. A coupling is the size of eQVzz/h, for the isotope's tabulated quadrupole moment Q (Stone, IAEA, INDC(NDS)-0833, 2021). A site's number counts its element's sites in the structure's order.", "Spin–orbit coupling is left out, which can move the gradients at and beside Au. In our tests it moved some heavy elements' by next to nothing, and Bi's in Bi₂Se₃ by over half.", "The gradients are those of the magnetic state, whose order, uneven filling of the orbitals or slight distortion can give a site a gradient or an asymmetry that the structure's symmetry forbids. Where it makes a site's atoms differ, the largest is given. An NQR line leaves out the hyperfine field of that order, which would split it.", "The remaining notes are on the crystal's structure and ground state.", "r²SCAN puts the magnetic metals Cr, Fe and Co too low in energy beside many of their compounds, so one that has been made can seem unstable, most of all where that element is among its competing phases.", "r²SCAN can give a metal moments that are too large, or that the real one lacks, and can choose the wrong order."], "caution": "Some of these results are doubtful; see the notes after them.", "structure": {"cell": {"a": 8.658, "b": 3.9, "c": 8.232, "beta": 107.27}, "sites": [["Fe", "4i", 0.3246, 0, 0.7681], ["Pd", "4i", 0.0023, 0, 0.3318], ["Pd", "4i", 0.3325, 0, 0.445], ["Pd", "4i", 0.3331, 0, 0.1127], ["Au", "2a", 0, 0, 0]], "relaxed_in": "r²SCAN", "starting_structure": "a calculated one from the Alexandria database"}, "values": {"sites": {"Fe": {"Vzz_1e21_V_per_m2": -2.17, "asymmetry": 0.41}, "Pd1": {"Vzz_1e21_V_per_m2": 2.46, "asymmetry": 0.72, "isotope": "105Pd", "quadrupole_coupling_size_MHz": 39.2, "highest_NQR_line_MHz": 10.9}, "Pd2": {"Vzz_1e21_V_per_m2": 3.0, "asymmetry": 0.77, "isotope": "105Pd", "quadrupole_coupling_size_MHz": 47.9, "highest_NQR_line_MHz": 13.2}, "Pd3": {"Vzz_1e21_V_per_m2": 3.47, "asymmetry": 0.03, "isotope": "105Pd", "quadrupole_coupling_size_MHz": 55.3, "highest_NQR_line_MHz": 16.6}, "Au": {"Vzz_1e21_V_per_m2": -11.6, "asymmetry": 0.38, "Vzz_axis": "at 42° to its shortest bond (to Pd)", "isotope": "197Au", "quadrupole_coupling_size_MHz": 153, "highest_NQR_line_MHz": 78.5}}}, "ground_state": {"method": "r²SCAN", "program": "our DFT code", "energy_above_hull_meV_per_atom": 22, "magnetic_order": "ferromagnetic"}, "notes_on_the_results": {"notes": ["By Löwdin's projections in our DFT code, Au's d orbitals hold 9.70 electrons, and dxy + dx²−y² − (dxz + dyz)/2 − dz² is −0.01, with z along the axis of Vzz. These counts move charge from anions to cations, so they compare only between sites with like neighbours, and to about 0.03 electron. A positive imbalance makes Vzz more positive, but uneven p orbitals, which aren't counted, often outweigh it.", "The gradient at Pd1, Pd2 and Pd3 is what is left of large parts that cancel. In our repeats of gradients over 0.3 × 10²¹ V/m² that passed our other checks, our DFT code's and VASP's sizes differed by over a quarter at 3 of 36 sites of Pd.", "The gradient at Au is less sure than the known error says. Those of linear gold(I) were 11 to 38% too small, and those of square-planar gold(III) up to 1.9 mm/s off, most of all where the measured one is near zero.", "At Fe, Pd1, Pd2 and Pd3, a coarser mesh of k-points may change the gradient by up to a quarter, or by 0.04 × 10²¹ V/m² where it is small."]}, "run_times": {"this_property": ["Our DFT code, r²SCAN single point with electric field gradients (9 atoms, 3,072 k-points, spin-polarised): 3.1 min on 16 vCPUs (Intel Xeon).", "Our DFT code, r²SCAN single point with electric field gradients on a coarser k-mesh as a check (9 atoms, 1,512 k-points, spin-polarised): 2.1 min on 16 vCPUs (Intel Xeon).", "Our DFT code, r²SCAN single point (9 atoms, 675 k-points, spin-polarised): 62 s on 16 vCPUs (AMD EPYC).", "Together these used 99 vCPU-minutes."]}}